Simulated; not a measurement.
{"material": "amorphous Si₈₇Al₁₃ oxynitride with 61% N", "family": "silicate glasses and oxynitrides", "design": {"base": "Si", "second": "Al", "second_percent": 13, "third": null, "third_percent": 0, "fourth": null, "fourth_percent": 0, "nitrogen": 61}, "nominal_atomic_percent": {"Al": 5.24, "N": 36.43, "O": 23.29, "Si": 35.04}, "method": "One cell of this glass, which learned potentials quenched from the melt and DFT then relaxed. One cell's values scatter about the glass's. Springs kept the hot anions from pairing. So fast a quench leaves more disorder than a real glass has, and the composition may really crystallise or unmix. VASP then calculated the cells in r²SCAN+rVV10 at one k-point, without spin. A cell counts as relaxed if no force is over 0.15 eV/Å. A learned potential proposes how the ions follow a strain or a field, and directions in which it slides are pinned. That can leave one cell's modulus a fifth too high. The moduli are Voigt's averages, an upper bound. Neighbours are counted within 1.32 times the cation's usual distance to its three nearest anions, and their means are over the cations. The mean bond length averages each kind of bond's median. The formation energy is from the elements' crystals and molecules, whose runs had their own cutoff and k-meshes, with no correction. The electrons' responses are plain r²SCAN's. The spectrum is of independent electrons on a finer mesh, with the empty bands raised by HSE06's shift. Tauc's line is fitted where α is 30,000 to 200,000 per cm, and no gap is given where it ends well below the cells' lowest transitions. The index is at 633 nm, from ε∞ in a finite field, with that spectrum's dispersion.", "check_against_measurements": {"summary": "Against measurements on dense films and bulk glasses of oxides and oxynitrides, this method's mean error, and its root-mean-square error in a change, were: density 1% low and 5% (45 cases); Young's modulus 18% low and 21% (29 cases); index 1% high and 3% (34 cases); dielectric constant κ 3% low and 37% (76 cases); Tauc gap 13% low and 23% (31 cases, and 1 with no value). Over amorphous materials of all sorts, they were 1% high and 2% for 50 bond lengths, and 1% high and 13% for 53 coordination numbers. No formation energy or thermal conductivity was compared.", "properties": {"density": {"bar": "met", "least_change_taken_as_resolved": "12%"}, "Young's modulus": {"bar": "missed, with an error in a change of 21% (23% among films), against a bar of 11% and 64% for predicting no change", "least_change_taken_as_resolved": "26%"}, "refractive index": {"bar": "missed, with an error in a change of 4.1% among films, against a bar of 3.5% and 19% for predicting no change", "least_change_taken_as_resolved": "7%"}, "dielectric constant κ": {"bar": "missed, with an error in a change of 37% (45% among films), against a bar of 15% and 90% for predicting no change", "least_change_taken_as_resolved": "45%"}, "Tauc gap": {"bar": "missed, with an error in a change of 23%, against a bar of 9% and 39% for predicting no change", "least_change_taken_as_resolved": "26%"}, "mean bond length": {"bar": "missed, with an error in a change of 2.7% among films, against a bar of 2% and 22% for predicting no change", "least_change_taken_as_resolved": "4%"}, "mean coordination number": {"bar": "missed, with an error in a change of 13% (15% among films), against a bar of 10% and 69% for predicting no change", "least_change_taken_as_resolved": "17%"}}}, "atoms_in_the_cell": {"Al": 5, "N": 37, "O": 24, "Si": 36}, "density_g_per_cm3": 2.883, "youngs_modulus_gpa": 179.115, "mean_coordination": 4.073, "mean_bond_length_angstrom": 1.726, "formation_energy_ev_per_atom": -1.751, "static_dielectric_constant": 7.352, "refractive_index": 1.846, "tauc_gap_ev": 4.847, "bulk_modulus_gpa": 124.02, "shear_modulus_gpa": 71.117, "electronic_dielectric_constant": 3.33, "hse06_gap_between_levels_at_gamma_ev": 4.207, "failures": [], "structure_from_the_learned_potential": {"cubic_cell_side_angstrom": 10.567, "positions_angstrom": {"Al": [[4.701, 9.805, 2.795], [6.44, 3.019, 3.919], [9.62, 4.423, 4.997], [1.956, 5.061, 5.285], [9.455, 7.569, 1.559]], "N": [[8.79, 9.283, 1.58], [5.258, 2.196, 7.87], [5.461, 6.39, 0.174], [0.423, 7.681, 8.942], [0.777, 10.107, 7.323], [0.697, 7.809, 1.252], [1.396, 6.336, 4.139], [6.967, 6.58, 4.965], [4.42, 8.657, 1.395], [8.007, 2.645, 8.617], [2.869, 8.484, 7.866], [8.585, 8.737, 6.14], [5.799, 4.63, 3.428], [0.978, 3.185, 9.01], [6.807, 8.759, 10.491], [5.76, 0.203, 1.614], [3.776, 6.307, 2.612], [2.621, 0.857, 8.438], [10.13, 8.21, 3.525], [5.701, 2.296, 10.315], [4.599, 10.345, 9.591], [8.997, 0.823, 6.777], [3.134, 4.045, 4.301], [9.738, 3.622, 6.678], [8.665, 6.822, 0.004], [10.242, 5.18, 9.07], [8.014, 0.901, 0.193], [6.516, 0.17, 6.197], [5.147, 2.052, 4.842], [3.751, 10.509, 6.117], [5.463, 8.198, 6.744], [9.507, 6.174, 5.378], [2.182, 1.685, 5.44], [8.434, 4.298, 3.472], [3.829, 6.905, 5.341], [9.368, 3.343, 0.476], [0.458, 10.37, 2.76]], "O": [[7.397, 6.696, 2.168], [0.939, 1.315, 0.527], [0.637, 3.826, 4.547], [4.337, 6.191, 8.035], [2.841, 6.954, 10.541], [3.917, 3.737, 1.744], [3.602, 0.4, 3.394], [8.446, 10.562, 4.146], [6.225, 4.635, 8.873], [1.55, 4.956, 6.948], [3.722, 4.552, 9.806], [8.417, 6.703, 7.785], [3.078, 2.205, 10.3], [1.487, 4.259, 0.741], [10.187, 1.194, 9.12], [9.837, 2.056, 2.66], [0.898, 7.837, 6.107], [7.211, 2.471, 2.207], [2.055, 9.419, 10.18], [5.354, 8.969, 4.36], [1.812, 2.226, 2.758], [9.024, 9.606, 9.129], [7.268, 2.749, 5.986], [2.478, 8.585, 3.363]], "Si": [[8.603, 2.472, 7.014], [3.026, 3.749, 0.427], [8.146, 10.253, 5.775], [8.317, 7.117, 6.164], [6.381, 3.03, 8.925], [0.116, 7.202, 4.817], [3.975, 7.424, 7.089], [0.651, 1.326, 2.117], [7.032, 7.118, 0.467], [4.944, 5.502, 9.361], [5.517, 7.429, 5.171], [8.926, 2.043, 9.92], [2.864, 7.065, 3.861], [9.467, 6.69, 9.047], [9.813, 10.539, 8.005], [5.399, 9.607, 0.392], [8.239, 9.754, 0.048], [4.426, 1.497, 9.299], [9.397, 9.778, 3.086], [6.575, 1.473, 0.968], [0.356, 4.243, 7.766], [1.478, 7.874, 10.345], [1.496, 1.698, 9.589], [1.138, 8.426, 7.559], [2.177, 0.527, 6.739], [8.792, 3.173, 2.153], [0.205, 4.117, 10.265], [3.728, 1.103, 4.803], [5.233, 9.695, 6.012], [3.111, 9.773, 9.01], [1.897, 2.878, 4.221], [4.082, 7.058, 1.074], [5.914, 1.773, 6.331], [4.138, 4.664, 3.077], [1.024, 8.761, 2.624], [7.167, 5.632, 3.464]]}}, "structure_relaxed_by_dft": {"cubic_cell_side_angstrom": 10.567, "positions_angstrom": {"Al": [[4.7, 9.799, 2.793], [6.463, 3.021, 3.943], [9.625, 4.426, 5.002], [1.967, 5.06, 5.285], [9.449, 7.558, 1.57]], "N": [[8.801, 9.287, 1.571], [5.253, 2.194, 7.867], [5.46, 6.387, 0.175], [0.42, 7.675, 8.939], [0.774, 10.107, 7.321], [0.696, 7.785, 1.252], [1.396, 6.336, 4.144], [6.969, 6.585, 4.967], [4.424, 8.653, 1.395], [8.002, 2.644, 8.612], [2.864, 8.495, 7.86], [8.593, 8.744, 6.148], [5.809, 4.628, 3.435], [0.985, 3.19, 9.019], [6.807, 8.761, 10.491], [5.754, 0.204, 1.611], [3.789, 6.308, 2.621], [2.614, 0.863, 8.437], [10.124, 8.201, 3.511], [5.705, 2.294, 10.312], [4.59, 10.345, 9.594], [8.994, 0.824, 6.771], [3.131, 4.045, 4.294], [9.753, 3.616, 6.68], [8.664, 6.82, 0.006], [10.236, 5.179, 9.064], [8.014, 0.911, 0.2], [6.515, 0.172, 6.179], [5.142, 2.068, 4.841], [3.757, 10.517, 6.123], [5.458, 8.195, 6.746], [9.507, 6.178, 5.39], [2.174, 1.678, 5.424], [8.44, 4.302, 3.475], [3.822, 6.896, 5.348], [9.362, 3.353, 0.479], [0.466, 10.363, 2.767]], "O": [[7.411, 6.701, 2.173], [0.922, 1.308, 0.523], [0.637, 3.837, 4.538], [4.328, 6.194, 8.038], [2.849, 6.958, 10.535], [3.927, 3.742, 1.742], [3.605, 0.397, 3.393], [8.451, 10.563, 4.14], [6.223, 4.641, 8.863], [1.559, 4.959, 6.948], [3.723, 4.542, 9.807], [8.406, 6.704, 7.787], [3.077, 2.197, 10.316], [1.485, 4.268, 0.746], [10.188, 1.206, 9.104], [9.829, 2.042, 2.662], [0.899, 7.842, 6.105], [7.213, 2.467, 2.222], [2.041, 9.418, 10.178], [5.355, 8.96, 4.359], [1.809, 2.231, 2.748], [9.028, 9.61, 9.131], [7.274, 2.745, 5.971], [2.478, 8.583, 3.364]], "Si": [[8.608, 2.475, 7.013], [3.025, 3.747, 0.433], [8.147, 10.258, 5.768], [8.318, 7.123, 6.168], [6.376, 3.034, 8.917], [0.115, 7.201, 4.815], [3.966, 7.425, 7.091], [0.652, 1.316, 2.118], [7.031, 7.12, 0.467], [4.939, 5.502, 9.362], [5.513, 7.422, 5.175], [8.923, 2.049, 9.917], [2.863, 7.062, 3.863], [9.46, 6.686, 9.047], [9.808, 10.536, 7.995], [5.397, 9.606, 0.391], [8.237, 9.762, 0.048], [4.425, 1.502, 9.305], [9.396, 9.774, 3.075], [6.572, 1.476, 0.976], [0.367, 4.242, 7.77], [1.471, 7.865, 10.345], [1.489, 1.691, 9.586], [1.131, 8.427, 7.56], [2.176, 0.522, 6.732], [8.796, 3.172, 2.158], [0.203, 4.125, 10.268], [3.733, 1.11, 4.797], [5.234, 9.693, 6.022], [3.102, 9.778, 9.014], [1.892, 2.881, 4.213], [4.084, 7.055, 1.079], [5.906, 1.776, 6.326], [4.15, 4.661, 3.081], [1.026, 8.751, 2.616], [7.173, 5.633, 3.469]]}}, "run_times": ["melt and quench on the learned potential PET-MAD-S 1.6 (with VASP's single points, to correct its pressure), 6 runs (102 to 104 atoms): 5,187 to 6,943 s each on 4 vCPUs (AMD EPYC).", "r²SCAN+rVV10 relaxation in VASP, 6 runs (102 to 104 atoms): 183 to 395 s each on 16 vCPUs (AMD EPYC, Intel Xeon).", "r²SCAN response to a field in VASP, 4 runs (102 to 104 atoms): 465 to 805 s each on 16 vCPUs (AMD EPYC, Intel Xeon).", "r²SCAN+rVV10 force constants in VASP, 4 runs (102 to 104 atoms): 403 to 476 s each on 16 vCPUs (AMD EPYC, Intel Xeon).", "r²SCAN+rVV10 elastic constants in VASP, 6 runs (102 to 104 atoms): 432 to 779 s each on 16 vCPUs (AMD EPYC, Intel Xeon).", "HSE06 levels in VASP, 4 runs (102 to 104 atoms): 82 to 125 s each on 16 vCPUs (AMD EPYC, Intel Xeon).", "r²SCAN optical spectrum in VASP, 4 runs (102 to 104 atoms): 341 to 553 s each on 16 vCPUs (AMD EPYC, Intel Xeon)."]}